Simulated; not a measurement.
{"material": "amorphous N₃₈H₃₀B₁₇Si₁₅ at 2.367 g/cm³", "nominal_atomic_percent": {"B": 17.0, "H": 30.0, "N": 38.0, "Si": 15.0}, "how_its_cells_were_made": "Learned potentials (NEPs) cooled 6 melts of about 126 atoms (starting temperature 4000 K) at 8.8 to 140 K/ps, at the stated density. Of several coolings of each, the amorphous one of lowest energy was annealed by the learned potential PET-MAD. The amorphous ones were 1 from NEP89 and 3 from the NEP fitted to PBEsol. VASP, in r²SCAN+rVV10 without spin, then relaxed each glass's atoms at 0 K. Springs hindered gas molecules from forming while it was hot. The density is an input. So fast a quench leaves far more dangling bonds than a real film has, and the composition may really crystallise or unmix.", "cell": "Number 2 of 4. One cell's values scatter about the glass's.", "atoms_in_the_cell": {"B": 21, "H": 38, "N": 49, "Si": 19}, "structure": {"method": "A learned potential's quench, last relaxed in r²SCAN+rVV10 by our DFT code.", "cubic_cell_side_angstrom": 10.138, "positions_angstrom": {"B": [[1.01, 4.78, 8.07], [0.18, 3.97, 1.84], [3.28, 8.16, 3.06], [8.27, 5.73, 4.92], [5.11, 3.45, 7.33], [9.91, 0.21, 3.17], [8.29, 6.51, 9.22], [4.22, 7.79, 5.19], [1.55, 9.39, 1.49], [4.93, 5.79, 6.24], [0.19, 9.02, 5.61], [7.12, 6.77, 7.15], [0.62, 2.19, 4.85], [4.98, 8.08, 0.35], [3.07, 6.58, 9.13], [7.61, 3.33, 5.15], [2.1, 0.44, 9.26], [7.56, 4.47, 0.09], [2.82, 9.38, 5.92], [8.68, 7.98, 3.81], [0.26, 5.84, 3.74]], "H": [[0.37, 7.61, 8.22], [6.6, 8.11, 4.28], [6.27, 6.65, 3.04], [7.5, 0.89, 8.27], [2.86, 3.39, 4.19], [1.24, 5.91, 5.57], [6.25, 9.51, 9.01], [5.78, 9.31, 1.76], [7.92, 10.07, 2.98], [1.59, 2.92, 5.0], [2.7, 3.28, 9.22], [4.7, 3.98, 5.38], [2.04, 6.98, 8.67], [0.84, 1.94, 2.78], [7.63, 2.49, 7.07], [0.65, 8.61, 3.74], [7.96, 0.91, 5.68], [2.28, 2.78, 7.15], [4.65, 9.4, 4.01], [9.8, 2.88, 4.6], [1.61, 7.98, 6.68], [3.34, 8.66, 9.44], [7.4, 2.68, 9.29], [3.6, 5.88, 8.32], [7.57, 8.61, 5.55], [6.1, 0.77, 4.48], [5.68, 1.66, 6.34], [0.26, 4.08, 6.3], [2.12, 4.77, 7.66], [8.07, 9.39, 9.75], [3.7, 5.82, 0.83], [9.43, 6.09, 0.66], [0.73, 5.11, 9.19], [1.32, 7.8, 10.05], [5.99, 6.38, 9.97], [4.85, 4.91, 8.73], [3.94, 0.87, 5.39], [0.96, 2.51, 0.63]], "N": [[7.8, 4.5, 4.32], [4.08, 6.35, 5.23], [5.2, 2.01, 7.16], [4.78, 1.43, 9.91], [8.44, 1.25, 8.16], [5.04, 3.93, 8.65], [2.94, 6.77, 2.78], [3.56, 3.97, 3.72], [9.08, 3.22, 2.05], [7.72, 3.35, 6.55], [7.38, 5.13, 1.4], [5.99, 7.13, 0.51], [9.95, 9.04, 4.15], [0.87, 0.97, 8.78], [3.99, 7.86, 9.34], [5.68, 6.75, 7.15], [7.08, 3.1, 0.03], [2.99, 0.49, 8.07], [7.82, 7.46, 8.25], [0.42, 1.36, 6.11], [5.02, 4.37, 6.26], [9.09, 9.34, 9.63], [2.41, 9.25, 2.74], [3.02, 0.49, 5.19], [3.81, 1.42, 2.56], [3.98, 8.6, 6.37], [0.11, 9.84, 1.79], [1.29, 3.34, 1.14], [4.41, 8.42, 3.93], [0.9, 1.28, 3.56], [6.3, 2.82, 2.85], [1.57, 8.69, 5.96], [7.49, 8.47, 4.56], [1.38, 5.6, 4.61], [7.95, 5.95, 6.33], [1.16, 7.91, 0.92], [9.08, 6.89, 0.15], [2.8, 5.73, 0.34], [9.21, 6.54, 4.19], [9.33, 9.19, 6.65], [4.95, 9.22, 1.18], [8.43, 0.82, 3.15], [4.33, 3.72, 1.11], [10.12, 4.42, 7.23], [8.32, 7.97, 2.28], [5.71, 9.6, 8.15], [2.45, 0.01, 0.44], [8.02, 5.09, 9.01], [0.53, 5.37, 2.3]], "Si": [[1.67, 1.46, 7.31], [2.57, 0.62, 3.52], [7.11, 6.79, 1.83], [9.25, 8.37, 8.12], [3.05, 5.6, 4.08], [4.87, 8.17, 7.73], [3.99, 0.52, 1.03], [7.14, 1.73, 4.04], [4.57, 3.01, 2.66], [2.73, 3.91, 0.4], [7.63, 4.01, 2.66], [5.35, 3.03, 10.06], [9.06, 0.75, 6.64], [8.35, 1.66, 1.31], [4.66, 0.85, 8.28], [1.74, 6.42, 1.63], [8.42, 4.66, 7.37], [9.47, 8.41, 1.05], [9.48, 1.01, 9.57]]}}, "density": {"method": "It's an input.", "g_per_cm3": 2.37}, "pressure": {"method": "The static pressure at that density, in r²SCAN+rVV10 by our DFT code.", "known_error": "It was within 1.5 GPa of VASP's in 19 films. It depends on the quench, and isn't a prediction of a deposited film's stress.", "gpa": 3.5}, "thermal_conductivity": {"method": "Calculated by the harmonic theory of Allen and Feldman, in r²SCAN+rVV10 without spin, by our plane-wave PAW DFT code. That relaxed the cell's atoms again at its volume, to 0.003 eV/Å, and found its force constants by perturbation theory, at 500 eV and the k-point (¼, ¼, ¼). They were interpolated to 4×4×4 wavevectors, with the long-ranged forces of the Born charges. A mode's diffusivity sums its couplings to the others by the heat flux, and we gave that sum's delta function a Gaussian's standard deviation of 2 meV, which is four spacings of the lower half of the modes. The modes have Bose–Einstein statistics, and the structure is frozen at every temperature. Anharmonicity, the long free paths of sound waves, any electrons' heat and a film's interfaces are left out.", "known_error": "It failed its check, and can read far too low. For 17 films of silicon nitride, silicon and carbon at room temperature, it gave a median 0.7 of the measured value, and 0.4 to 1.0 for eight in ten. It told them apart no better than one constant does. Hydrogenated silicon came out at a third of the measured value, and a bulk diamond-like carbon at under a tenth. Three carbon films read 0.8 to 1.5 at room temperature, and 0.4 to 0.9 at 100 K.", "cautions": ["Some of these results are doubtful; see the notes after them."], "at_300_k_w_per_m_k": 1.0, "along_x_y_and_z_at_300_k_w_per_m_k": [0.849, 1.02, 1.13], "by_temperature_w_per_m_k": {"100 K": 0.375, "150 K": 0.588, "200 K": 0.76, "250 K": 0.894, "300 K": 1.0, "400 K": 1.15, "500 K": 1.25, "600 K": 1.31}, "notes_on_the_results": {"cautions": ["In this cell, halving or doubling the Gaussian changes the value at 100 K by 12%."]}}, "dielectric_response": {"method": "Perturbation theory in r²SCAN+rVV10 by our DFT code, on a shifted 2×2×2 mesh, with the ions' part from the harmonic modes at Γ. One soft mode can dominate that part in a cell.", "known_error": "These weren't checked against measurements, and defect levels in a quenched cell's gap can inflate them. In 16 cells the electronic constant was a median 7% above that of a method in VASP, and the static one 11%.", "electronic_dielectric_constant": 4.02, "static_dielectric_constant": 7.25, "mean_born_charges_e": {"B": 1.93, "H": 0.12, "N": -2.1, "Si": 3.04}}, "notes_on_the_results": {"remarks": ["2 of the 6 melts ended with crystallites or stacked layers, and are left out."]}, "run_times": ["r²SCAN+rVV10 relaxation, perturbation theory with a field and Allen–Feldman sums in our DFT code (127 atoms): 705 s on 16 vCPUs (AMD EPYC)."]}